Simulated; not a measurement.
{"formula": "C11H18F3NO3", "space_group": "P2_1/m", "property": "spin–orbit splittings at the band edges", "method": {"name": "r²SCAN with spin–orbit coupling", "program": "dft", "known_error": "In our tests on 11 semiconductors with no atom heavier than tellurium, r²SCAN's split-off energies were typically 5% under the measured ones (in Carrier and Wei, arXiv:cond-mat/0403409), while its gaps are usually too narrow, and its spin splittings have had only one test against measurement (Sakano et al., arXiv:1205.3005)."}, "notes": ["The bands, and so the gap, were made self-consistent with spin–orbit coupling, with no atom moved.", "The crystal has an inversion, which with time reversal keeps every level twofold, so no band's spins are split.", "Coordinates of k are in the reciprocal axes of the conventional cell.", "The remaining notes are on the crystal's structure and ground state.", "In a crystal of molecules, the gap in r²SCAN+rVV10 was typically 35 to 45% narrower than by G₀W₀ in our tests."], "values": {"r²SCAN_gap_without_the_coupling_eV": 4.17, "r²SCAN_gap_with_the_coupling_eV": 4.17, "valence_top_at": "Γ", "conduction_bottom_at": "zone-boundary point k = (0, 0, 0.5)", "valence_spin_splitting_meV": 0, "valence_spin_splitting_coefficient_α_eV_Å": 0, "conduction_spin_splitting_meV": 0, "conduction_spin_splitting_coefficient_α_eV_Å": 0}, "structure": {"cell": {"a": 6.513, "b": 8.979, "c": 10.931, "beta": 100.55}, "sites": [["C", "2e", 0.0917, 0.25, 0.0671], ["C", "2e", 0.582, 0.25, 0.5798], ["C", "2e", 0.9187, 0.25, 0.948], ["C", "4f", 0.1856, 0.0733, 0.6204], ["C", "4f", 0.3829, 0.1038, 0.7159], ["C", "4f", 0.4081, 0.5154, 0.8165], ["C", "4f", 0.4226, 0.6099, 0.3452], ["H", "2e", 0.2332, 0.25, 0.8203], ["H", "2e", 0.4977, 0.25, 0.8571], ["H", "4f", 0.0462, 0.0929, 0.6603], ["H", "4f", 0.1756, 0.1392, 0.5358], ["H", "4f", 0.1891, 0.5437, 0.5939], ["H", "4f", 0.2691, 0.5224, 0.8587], ["H", "4f", 0.2837, 0.612, 0.2715], ["H", "4f", 0.43, 0.623, 0.7747], ["H", "4f", 0.4191, 0.5108, 0.4022], ["H", "4f", 0.4567, 0.5073, 0.1111], ["O", "2e", 0.5882, 0.25, 0.469], ["O", "2e", 0.7374, 0.25, 0.9686], ["O", "2e", 0.9817, 0.25, 0.8466], ["N", "2e", 0.3707, 0.25, 0.7834], ["F", "2e", 0.2849, 0.25, 0.04], ["F", "4f", 0.0774, 0.1291, 0.1382]], "relaxed_in": "r²SCAN+rVV10", "starting_structure": "a measured one from the Crystallography Open Database"}, "ground_state": {"method": "r²SCAN+rVV10", "program": "dft", "energy_above_hull_meV_per_atom": 179, "magnetic_order": "none"}, "notes_on_the_results": {"notes": ["Without the coupling, neither edge is a threefold level that lies clear of the other bands, so no split-off energy is given.", "The remaining notes are on the crystal's structure and ground state.", "Its volume ends 6% smaller than in the measured structure from which it began. The calculation leaves out thermal and zero-point expansion."]}, "run_times": {"this_property": ["r²SCAN single point, 2 runs (72 atoms): 10 s (72 k-points) and 15 s (16 k-points) on 16 vCPUs.", "r²SCAN single point with band energies, 2 runs (72 atoms, 16 k-points): 22 s (bands at 21 k-points) and 35 s (bands at 69 k-points) on 16 vCPUs (Intel Xeon).", "r²SCAN+SOC single point with band energies (72 atoms, 16 k-points, with a search for the band edges over many further k-points): 49 s on 16 vCPUs (Intel Xeon).", "Together these used 35 vCPU-minutes."]}}